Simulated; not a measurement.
{"formula": "Mo2C", "space_group": "Pbcn", "property": "core-level shift in X-ray photoemission", "of": {"line": "Mo 3d", "reference": "molybdenum, in space group 229"}, "method": {"name": "r²SCAN without spin–orbit coupling, with a core electron lifted to the Fermi level on one atom in a supercell of 48 atoms, and the valence electrons relaxed (ΔSCF). Our own script subtracts the reference crystal's result", "program": "VASP 6.6.1", "known_error": "In our tests on 43 lines of metals it missed the measured shifts by 0.3 eV on average, and Pd's and Pt's in intermetallics were about 0.6 too high."}, "notes": ["A positive shift is a higher binding energy than the reference's. The initial-state part is from the level's depth in the ground state, and the screening part is positive where the hole is screened less well than in the reference. Satellites, vibrations and surfaces are left out.", "The level's depth is from the crystal's own cell, and the screening part from two runs of the supercell with the same settings, with the hole and without. There the hole's atom is a species of its own, and the others may have softer PAW files.", "The reference was calculated at its measured structure."], "values": {"binding_energy_from_the_fermi_level_eV": 228.03, "binding_energy_shift_eV": 0.13, "initial_state_part_eV": 0.29, "screening_part_eV": -0.16, "counted_from": "the Fermi level", "reference_counted_from": "the Fermi level"}, "structure": {"cell": {"a": 4.721, "b": 6.053, "c": 5.211}, "sites": [["Mo", "8d", 0.2456, 0.1223, 0.0797], ["C", "4c", 0, 0.3778, 0.25]], "relaxed_in": "r²SCAN", "starting_structure": "a calculated one from the Materials Project"}, "ground_state": {"method": "r²SCAN", "program": "our DFT code", "energy_above_hull_meV_per_atom": 0, "magnetic_order": "none"}, "run_times": {"this_property": ["VASP, r²SCAN ground state with its core levels, 2 runs: 26 s (1 atom, 24×24×24 k-mesh) and 2.9 min (12 atoms, 588 k-points) on 16 vCPUs (AMD EPYC).", "VASP, r²SCAN ΔSCF core-level binding energy from a ground state and a core-hole run, 2 runs: 4.3 min (27 atoms, 4×4×4 k-mesh) and 14 min (48 atoms, 45 k-points) on 16 vCPUs (AMD EPYC).", "Together these used 5.7 vCPU-hours.", "Its runs, timed or not, include those on its reference."]}}